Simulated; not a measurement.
{"formula": "Ba2LaNbO6", "space_group": "C2/m", "property": "core-level shift in X-ray photoemission", "of": {"line": "Ba 3d", "reference": "barium, in space group 229"}, "method": {"name": "r²SCAN without spin–orbit coupling, with a core electron taken out of one atom in a supercell of 40 atoms, and the valence electrons relaxed (ΔSCF). Our own script subtracts the reference crystal's result", "program": "VASP 6.6.1, with our DFT code and pydefect 0.10.1 for a charged supercell's images", "known_error": "In our tests on 16 lines of oxides with a gap, 11 shifts were 0.4 to 1.5 eV above the measured ones, by 1.1 on average, and the others, which were Ti's and those of the narrow-gap Bi₂O₂Se, were up to 0.8 below them."}, "notes": ["The hole leaves the supercell charged. The screening part includes a correction of +0.53 eV for its periodic images, with the electrons' permittivity of 4.5 that our DFT code gives in r²SCAN.", "Counted from the valence band's top, as the known error's measurements of such crystals are too, a shift tells as much of that top as of the atom's charge. Counted from the Fermi level, as most spectra are, the line would lie higher by up to that top's real distance from the conduction band. The top is r²SCAN's, whose error differs between kinds of state, so a small shift between two crystals with unlike tops may be the functional's.", "A positive shift is a higher binding energy than the reference's. The initial-state part is from the level's depth in the ground state, and the screening part is positive where the hole is screened less well than in the reference. Satellites, vibrations and surfaces are left out.", "The level's depth is from the crystal's own cell, and the screening part from two runs of the supercell with the same settings, with the hole and without. There the hole's atom is a species of its own, and the others may have softer PAW files.", "The reference was calculated at its measured structure.", "The remaining notes are on the crystal's structure and ground state.", "In a wide-gap oxide of Ti, V, Nb, Ta, Mo or W, the gap in r²SCAN is typically 0 to 15% below the measured edge of absorption, by our tests."], "values": {"binding_energy_from_the_valence_band_top_eV": 778.22, "binding_energy_shift_eV": -2.28, "initial_state_part_eV": -4.05, "screening_part_eV": 1.77, "counted_from": "the valence band's top", "reference_counted_from": "the Fermi level"}, "structure": {"cell": {"a": 10.529, "b": 6.092, "c": 6.171, "beta": 125.13}, "sites": [["Ba", "4i", 0.2478, 0, 0.7407], ["La", "2a", 0, 0, 0], ["Nb", "2d", 0, 0.5, 0.5], ["O", "4i", 0.2738, 0, 0.2012], ["O", "8j", 0.0402, 0.2687, 0.3152]], "relaxed_in": "r²SCAN", "starting_structure": "a measured one from the Crystallography Open Database"}, "ground_state": {"method": "r²SCAN", "program": "our DFT code", "energy_above_hull_meV_per_atom": 0, "magnetic_order": "none"}, "run_times": {"this_property": ["Our DFT code, r²SCAN DFPT permittivity and Born charges with their ground state (10 atoms, 60 k-points, further k-points of its own for the field's response): 10 s on 16 vCPUs (AMD EPYC).", "pydefect, image-charge correction: 3 s on 4 vCPUs (AMD EPYC).", "Its runs, timed or not, include those on its reference."]}}